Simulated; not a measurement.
{"formula": "YMg2Pd4In", "space_group": "R-3m", "property": "relaxed structure and formation energy", "method": {"name": "r²SCAN", "program": "dft", "known_error": "On alloys and other crystals with few anions or none in our tests, it missed measured formation enthalpies by 0.05 eV per atom and volumes by 1.5% on average. Its competing phases and elements may have used any of our builds. Put on one zero, their energies agreed within 0.13 meV per atom in nine of ten, but about one magnetic run in fifty ended in another state."}, "notes": ["A learned potential took the relaxation's first steps, and DFT finished it. No distortion of lower symmetry was looked for, except any that an order of spins or orbitals brings, so the crystal may be unstable against one.", "The hull is built from a list of measured and predicted phases of these elements, in the same method. Most of those were relaxed by a learned potential and then loosely by DFT, which in a few left the potential's cell as it was.", "In our tests the cohesive energies of 22 transition metals missed by 0.4 eV per atom on average, and a compound carries its elements' errors in proportion.", "The states at the Fermi level are averaged over about 0.1 eV.", "A label such as Pd1 counts that element's sites, in the structure's order.", "Our list of phases has no other structure of this formula, so none was compared."], "structure": {"cell": {"a": 4.65, "c": 22.679}, "sites": [["Y", "3a", 0, 0, 0], ["Mg", "6c", 0, 0, 0.247], ["Pd", "6c", 0, 0, 0.1265], ["Pd", "6c", 0, 0, 0.3802], ["In", "3b", 0, 0, 0.5]], "relaxed_in": "r²SCAN", "before_relaxation": {"source": "a calculated one from the Alexandria database", "space_group": "R-3m", "cell": {"a": 4.683, "c": 22.89}, "sites": [["Y", "3a", 0, 0, 0], ["Mg", "6c", 0, 0, 0.2475], ["Pd", "6c", 0, 0, 0.1265], ["Pd", "6c", 0, 0, 0.38], ["In", "3b", 0, 0, 0.5]]}}, "values": {"formation_energy_eV_per_atom": -0.739, "energy_above_hull_meV_per_atom": 58, "cohesive_energy_eV_per_atom": 4.03, "band_gap_eV": 0.0, "states_at_fermi_level_per_eV_per_atom": 0.38, "unenhanced_sommerfeld_coefficient_mJ_per_K2_per_mol_of_atoms": 0.9, "density_g_per_cm3": 7.95, "volume_Å3_per_atom": 17.7, "magnetic_order": "none", "dimensions_of_bonding": 3, "is_polar": false, "nearest_neighbours_Å": {"Pd–In": 2.72, "Mg–Pd": 2.73, "Y–Pd": 2.87}, "neighbours": {"Y": "8 Pd (2 at 2.87 and 6 at 2.89 Å) and 6 Mg at 3.32 Å", "Mg": "8 Pd (1 at 2.73, 6 at 2.83 and 1 at 3.02 Å), 3 In at 3.24 Å and 3 Y at 3.32 Å", "Pd1": "4 Mg (1 at 2.73 and 3 at 2.83 Å), 3 In at 2.84 Å, 1 Y at 2.87 Å and 6 Pd (3 at 3.24 and 3 at 3.25 Å)", "Pd2": "1 In at 2.72 Å, 4 Mg (3 at 2.83 and 1 at 3.02 Å), 3 Y at 2.89 Å and 3 Pd at 3.24 Å", "In": "8 Pd (2 at 2.72 and 6 at 2.84 Å) and 6 Mg at 3.24 Å"}, "lowest_mixture_of_other_formulas": [{"formula": "MgPd", "space_group": "Pm-3m", "share_of_atoms": 0.5, "formation_energy_eV_per_atom": -0.717, "structure_is_from": "the Materials Project"}, {"formula": "YPd2In", "space_group": "P6_3/mmc", "share_of_atoms": 0.5, "formation_energy_eV_per_atom": -0.876, "structure_is_by_analogy": true}], "energy_above_that_mixture_meV_per_atom": 58}, "notes_on_the_results": {"notes": ["The formation energy is relative to hcp Y (ferromagnetic in r²SCAN, unlike the real metal; the moments lower that metal by about 40 meV per Y atom), hcp Mg, fcc Pd (ferromagnetic in r²SCAN, unlike the real metal; the moments lower that metal by about 10 meV per Pd atom) and tetragonal In.", "No lower state came from starting with parallel spins."]}, "run_times": {"relaxation_and_ground_state": ["The learned potential PET-MAD, first guess at the structure, which DFT may not use (8 atoms): 12 s on 4 vCPUs (AMD EPYC).", "r²SCAN single point, 5 runs (8 atoms): from 7 s (64 k-points, spin-polarised) to 17 s (784 k-points) on 4 vCPUs, summing to 63 s.", "r²SCAN relaxation (8 atoms, 256 k-points, 5 steps): 20 s on 4 vCPUs (Intel Xeon).", "r²SCAN single point with band energies (8 atoms, 338 k-points, bands at 154 k-points): 21 s on 4 vCPUs (AMD EPYC).", "Together these used 7.7 vCPU-minutes."]}}